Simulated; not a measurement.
{"formula": "Y4N2S3", "space_group": "C2/m", "property": "phonon spectrum", "method": {"name": "harmonic phonons by finite displacements in r²SCAN", "program": "The DFT code for the forces and phonopy 4.13 for the interpolation, with our own scripts for the force constants and sums", "known_error": "In our tests of r²SCAN on insulators without moments, the highest optical frequency at Γ, without any longitudinal shift, was typically 1.3% from the measured one (91 crystals) and the entropy at 298 K 1.2% (62), with nine in ten within about 6 and 4%, but one soft polar mode was 30% too low."}, "notes": ["The force constants are from frozen waves at 6 distinct wavevectors, on a superlattice that is at least 7 Å across.", "The LO–TO splitting is from Born charges and ε∞ found by perturbation theory with r²SCAN.", "The optical frequencies at Γ are without the shift of the longitudinal modes.", "On a superlattice under 10 Å across the displacements may be off by 5% or more, since it has few of the long waves on which they rest.", "The sums over the modes are given whether or not the crystal survives to each temperature, and leave out anharmonicity and thermal expansion.", "An instability between the calculated wavevectors could be missed, as could a weak one to a uniform strain.", "The Debye temperature is that of a Debye spectrum with the same mean frequency, and can lie far from the usual one, which rests on the sound waves.", "The dispersion's lines are in the reciprocal axes of the conventional cell, and run from Γ up to the wave that doubles the primitive cell. A point with * is interpolated, which is least sure for the lowest branches, and can make a real mode imaginary. At ζ = 0 the longitudinal modes have their shift for that direction. On a superlattice under 10 Å across, a low mode with * can be off by half or more, as one was in our test of HfVGe.", "Wavevectors q are in the reciprocal axes of the conventional cell.", "The remaining notes are on the crystal's structure and ground state.", "The gap in r²SCAN is typically 20 to 30% too narrow, by our tests."], "caution": "The crystal's structure or ground state is in some doubt; see the notes after the results.", "structure": {"cell": {"a": 12.925, "b": 3.832, "c": 9.854, "beta": 128.43}, "sites": [["Y", "4i", 0.2401, 0, 0.3518], ["Y", "4i", 0.437, 0, 0.1461], ["N", "4i", 0.3566, 0, 0.6388], ["S", "2a", 0, 0, 0], ["S", "4i", 0.1734, 0, 0.7833]], "relaxed_in": "r²SCAN", "starting_structure": "a calculated one from the Materials Project"}, "values": {"has_imaginary_modes": false, "highest_frequency_cm-1": 703, "optical_frequencies_at_gamma_cm-1": [104, 111, 116, 127, 149, 158, 160, 173, 211, 222, 234, 236, 241, 243, 263, 265, 283, 291, 355, 398, 411, 485, 584, 662], "highest_longitudinal_frequency_at_gamma_cm-1": 703, "frequencies_at_zone_boundary_cm-1": {"q = (0, 0, 1/2)": [54, 67, 71, 72, 103, 110, 130, 159, 160, 170, 175, 179, 231, 234, 241, 244, 246, 253, 280, 284, 318, 359, 394, 409, 486, 666, 686], "q = (1, 0, 1/2)": [54, 74, 98, 106, 107, 108, 129, 131, 154, 157, 161, 186, 230, 233, 236, 238, 248, 265, 268, 294, 331, 355, 405, 411, 521, 602, 672], "q = (1, 0, 0)": [78, 86, 96, 100, 105, 106, 127, 139, 149, 154, 173, 189, 233, 234, 236, 242, 243, 249, 266, 298, 332, 358, 402, 409, 511, 612, 689], "q = (1/2, 1/2, 0)": [106, 117, 119, 125, 135, 148, 149, 154, 168, 169, 182, 209, 225, 239, 247, 260, 264, 271, 277, 282, 292, 395, 400, 456, 461, 620, 624], "q = (1/2, 1/2, 1/2)": [110, 116, 124, 132, 139, 141, 149, 157, 158, 166, 186, 200, 223, 242, 253, 260, 266, 269, 277, 284, 289, 395, 398, 459, 464, 618, 624]}, "dispersion_cm-1": {"(ζ, 0, 0)": {"ζ = 0": [0, 0, 0, 104, 111, 116, 137, 149, 160, 170, 173, 211, 225, 234, 241, 243, 243, 265, 266, 283, 312, 355, 398, 411, 494, 662, 683], "ζ = 1/2*": [54, 55, 81, 102, 102, 118, 130, 135, 156, 161, 183, 191, 231, 234, 238, 241, 246, 255, 268, 287, 323, 357, 397, 410, 505, 640, 685], "ζ = 1": [78, 86, 96, 100, 105, 106, 127, 139, 149, 154, 173, 189, 233, 234, 236, 242, 243, 249, 266, 298, 332, 358, 402, 409, 511, 612, 689]}, "(0, ζ, 0)": {"ζ = 0": [0, 0, 0, 104, 111, 118, 127, 149, 158, 160, 173, 211, 222, 236, 241, 242, 263, 265, 276, 283, 291, 398, 411, 485, 485, 584, 662], "ζ = 1/2*": [112, 115, 122, 133, 139, 143, 149, 154, 156, 163, 185, 209, 226, 242, 248, 260, 265, 271, 275, 283, 291, 396, 398, 454, 468, 620, 621], "ζ = 1": [78, 86, 96, 100, 105, 106, 127, 139, 149, 154, 173, 189, 233, 234, 236, 242, 243, 249, 266, 298, 332, 358, 402, 409, 511, 612, 689]}, "(0, 0, ζ)": {"ζ = 0": [0, 0, 0, 104, 111, 116, 139, 149, 160, 162, 173, 211, 222, 234, 237, 241, 243, 265, 280, 283, 314, 355, 398, 411, 485, 662, 691], "ζ = 1/4*": [29, 37, 60, 93, 95, 126, 133, 155, 159, 159, 178, 194, 232, 234, 237, 241, 243, 260, 280, 284, 316, 357, 396, 410, 486, 664, 689], "ζ = 1/2": [54, 67, 71, 72, 103, 110, 130, 159, 160, 170, 175, 179, 231, 234, 241, 244, 246, 253, 280, 284, 318, 359, 394, 409, 486, 666, 686]}}, "density_of_states": {"bin_width_cm-1": 40, "percent_of_modes": [0, 3, 12, 18, 10, 9, 19, 7, 0, 4, 5, 4, 1, 0, 0, 4, 2, 0]}, "mean_frequency_cm-1": 258, "mean_frequency_by_element_cm-1": {"Y": 172, "N": 473, "S": 228}, "debye_temperature_of_the_mean_frequency_K": 494, "widest_gap_cm-1": 52, "branch_groups": [{"branches": 21, "range_cm-1": [0, 341], "kinetic_energy_percent": {"Y": 56, "S": 42}}, {"branches": 4, "range_cm-1": [355, 532], "kinetic_energy_percent": {"N": 91}}, {"branches": 2, "range_cm-1": [584, 703], "kinetic_energy_percent": {"N": 94}}], "zero_point_energy_meV_per_atom": 47.9, "vibrational_free_energy_meV_per_atom": {"50 K": 48, "100 K": 46, "200 K": 33, "298 K": 11, "600 K": -96, "1000 K": -296}, "vibrational_entropy_J_per_K_mol_atoms": {"50 K": 1.6, "100 K": 6.8, "200 K": 17.3, "298 K": 25.4, "600 K": 41.4, "1000 K": 53.9}, "isochoric_heat_capacity_J_per_K_mol_atoms": {"50 K": 4.1, "100 K": 11.3, "200 K": 18.6, "298 K": 21.5, "600 K": 23.9, "1000 K": 24.6}, "isochoric_specific_heat_at_298_K_J_per_g_K": 0.403, "mean_on_site_force_constant_N_per_m": {"Y": 188, "N": 199, "S": 107}, "rms_displacement_along_one_axis_at_298_K_Å": {"Y": 0.072, "N": 0.078, "S": 0.086}, "rms_displacement_along_one_axis_at_0_K_Å": {"Y": 0.037, "N": 0.055, "S": 0.051}, "rms_displacement_by_axis_at_298_K_Å": {"Y": {"a": 0.074, "b": 0.069, "c": 0.073}, "N": {"a": 0.085, "b": 0.075, "c": 0.081}, "S": {"a": 0.081, "b": 0.075, "c": 0.084}}}, "ground_state": {"method": "r²SCAN", "program": "dft", "energy_above_hull_meV_per_atom": 0, "magnetic_order": "none"}, "notes_on_the_results": {"notes": ["The zone's boundary is listed only where a wave doubles the cell. The softest mode there has 70% of its kinetic energy on Y and 27% on S, and moves the atoms mostly along a. S moves furthest.", "The remaining notes are on the crystal's structure and ground state.", "Learned potentials relaxed some other structures of this formula and put them higher, and DFT didn't calculate them, so one may still be lower."]}, "run_times": {"this_property": ["r²SCAN single point, 21 runs (9 atoms, 128 k-points): 18 to 29 s each on 4 vCPUs (AMD EPYC), summing to 7.5 min.", "r²SCAN single point, 60 runs (18 atoms, 64 k-points): 10 to 16 s each on 16 vCPUs (AMD EPYC), summing to 12 min.", "r²SCAN DFPT permittivity and Born charges with their ground state (9 atoms, 108 k-points, further k-points of its own for the field's response): 18 s on 16 vCPUs (AMD EPYC).", "phonopy, phonon spectrum and thermal properties from given force constants (9 atoms): 4 s on 4 vCPUs (AMD EPYC).", "phonopy, phonon density of states from given force constants (9 atoms): 2 s on 4 vCPUs (AMD EPYC).", "phonopy, phonon dispersion from given force constants (9 atoms): 2 s on 4 vCPUs (AMD EPYC).", "Together these used 3.9 vCPU-hours."]}}